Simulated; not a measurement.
{"formula": "CmAs", "space_group": "Fm-3m", "property": "relaxed structure and formation energy", "method": {"name": "r²SCAN+rVV10", "program": "dft", "known_error": "On compounds of Pa to Cm in our tests, with or without rVV10, it missed over 50 measured formation enthalpies by 0.07 to 0.08 eV per atom and 147 volumes by 2.2% on average."}, "notes": ["DFT took every step of the relaxation. No distortion of lower symmetry was looked for, except any that an order of spins or orbitals brings, so the crystal may be unstable against one.", "The values with spin–orbit coupling rest on a further run, with no atom moved and the spins started along c. All the others leave it out. With Pa to Cm we haven't tested the coupling's effect on the formation energy, which can differ much between functionals.", "The hull is built from a list of measured and predicted phases of these elements, in the same method. Most of those were relaxed by a learned potential and then loosely by DFT, which in a few left the potential's cell as it was.", "In our tests the cohesive energies of Th to Cm missed by up to 1 eV per atom.", "The density takes Cm's mass number as 247.", "The states at the Fermi level are averaged over about 0.1 eV.", "Our list of phases has no other structure of this formula, so none was compared.", "Nearly all the compounds of Cm from which the hull is built are copies of like elements' compounds, so a missing competing phase is likelier than usual.", "Curium has no stable isotope, so this crystal is radioactive."], "caution": "Some of these results are doubtful; see the notes after them.", "values": {"formation_energy_eV_per_atom": -1.62, "energy_above_hull_meV_per_atom": 0, "cohesive_energy_eV_per_atom": 5.22, "band_gap_eV": 0.0, "states_at_fermi_level_per_eV_per_atom": 0.08, "unenhanced_sommerfeld_coefficient_mJ_per_K2_per_mol_of_atoms": 0.19, "density_g_per_cm3": 10.37, "volume_Å3_per_atom": 25.77, "magnetic_order": "ferromagnetic", "kind_of_order_is_decided_in_this_method": true, "net_moment_μB_per_formula_unit": 7.0, "formation_energy_with_spin_orbit_eV_per_atom": -1.609, "band_gap_with_spin_orbit_eV": 0.0, "states_at_fermi_level_with_spin_orbit_per_eV_per_atom": 0.1, "dimensions_of_bonding": 3, "is_polar": false, "nearest_neighbours_Å": {"Cm–As": 2.95}, "neighbours": {"Cm": "6 As at 2.95 Å [CmAs₆ octahedron]", "As": "6 Cm at 2.95 Å"}, "lowest_mixture_of_other_formulas": [{"formula": "Cm6As5", "space_group": "C2/m", "share_of_atoms": 0.786, "formation_energy_eV_per_atom": -1.417, "structure_is_by_analogy": true}, {"formula": "CmAs2", "space_group": "P2_1/c", "share_of_atoms": 0.214, "formation_energy_eV_per_atom": -1.065, "structure_is_by_analogy": true}], "energy_above_that_mixture_meV_per_atom": -279}, "structure": {"cell": {"a": 5.908}, "sites": [["Cm", "4a", 0, 0, 0], ["As", "4b", 0.5, 0.5, 0.5]], "relaxed_in": "r²SCAN+rVV10", "before_relaxation": {"source": "a measured one from the Crystallography Open Database", "space_group": "Fm-3m", "cell": {"a": 5.901}, "sites": [["Cm", "4a", 0, 0, 0], ["As", "4b", 0.5, 0.5, 0.5]]}}, "measured": ["Measured at an unlisted temperature: a = 5.901 Å (Radiochemical and Radioanalytical Letters 20, 371, 1975; COD 1008976). The relaxed volume is 0.4% larger."], "notes_on_the_results": {"notes": ["The formation energy is relative to antiferromagnetic distorted double hcp Cm and grey As.", "The relaxed crystal is itself among the listed phases, and the Materials Project or the COD lists a sample in its space group.", "Its electrons could fill whole bands, but these overlap the next by at least 1.28 eV.", "r²SCAN+rVV10 can choose the wrong magnetic order in a metal."]}, "run_times": {"relaxation_and_ground_state": ["r²SCAN+rVV10 single point, 5 runs (spin-polarised): from 7 s (2 atoms, 6×6×6 k-mesh) to 27 s (4 atoms, 864 k-points, light settings) on 4 vCPUs, summing to 74 s.", "r²SCAN+rVV10 single point, 3 runs (8 atoms, spin-polarised): from 11 s (432 k-points, light settings) to 26 s (1,024 k-points) on 16 vCPUs (AMD EPYC), summing to 55 s.", "r²SCAN+rVV10 relaxation (2 atoms, 12×12×12 k-mesh, spin-polarised, 4 steps): 25 s on 4 vCPUs (Intel Xeon Platinum 8488C).", "r²SCAN+rVV10 relaxation, 4 runs (spin-polarised): from 5 s (2 atoms, 16×16×16 k-mesh, 2 steps) to 67 s (4 atoms, 2,048 k-points, 4 steps) on 16 vCPUs (AMD EPYC), summing to 2.1 min.", "r²SCAN+rVV10 single point with band energies (2 atoms, 16×16×16 k-mesh, bands at 145 k-points, spin-polarised): 8 s on 16 vCPUs (Intel Xeon).", "r²SCAN+rVV10 single point with band energies (2 atoms, 16×16×16 k-mesh, bands at 5 k-points, spin-polarised): 11 s on 4 vCPUs (AMD EPYC 9R45).", "r²SCAN+rVV10 single point with density of states (2 atoms, 14×14×14 k-mesh, spin-polarised): 4 s on one H100 GPU.", "r²SCAN+rVV10+SOC single point with density of states (2 atoms, 14×14×14 k-mesh): 80 s on 4 vCPUs (AMD EPYC 9R45).", "Together these used 63 vCPU-minutes and 4 s of an H100."]}}